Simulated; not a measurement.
{"formula": "YCu4Al8", "space_group": "I4/mmm", "property": "surface energy and work function", "of": {"face": "(1 0 1)", "terminations": ["half a plane of Al, with Al at 0.30 Å and Cu2Al2 at 0.96 Å beneath it as cut", "half a plane of Al, with YCu2Al2 at 1.24 Å beneath it as cut"]}, "method": {"name": "r²SCAN on a slab", "program": "dft", "known_error": "In our r²SCAN tests, work functions were 0.2 eV too low on average and up to 0.7 (37 faces of 16 crystals), and five elements' mean surface energies within 21% of measurement; compounds' are untested."}, "notes": ["The surface stress is rough: in our test on one face of a metal, it went from 0.8 to 1.9 N/m with the mesh and the thickness.", "The cut leaves half of one plane on each side, and a face that ends in a whole plane can have very different values.", "The cut breaks 22.6 Al–Al (2.71 to 3.16 Å), 18.1 Cu–Al (2.54 to 2.67 Å), 11.3 Y–Al (3.05 to 3.19 Å), 4.5 Cu–Cu (2.55 Å) and 4.5 Y–Cu (3.34 Å) bonds per nm², for the two new faces together.", "The slab's two sides differ, so its energy and stress are their means, and any pair of numbers is in the order of the terminations.", "The slab is bare and stoichiometric. A learned potential (PET-OMat) chose its cut and starting positions, from which r²SCAN relaxed it, with its middle held. A reconstruction may have been missed, and no other thickness was tried."], "structure": {"cell": {"a": 8.743, "c": 5.094}, "sites": [["Y", "2a", 0, 0, 0], ["Cu", "8f", 0.25, 0.25, 0.25], ["Al", "8i", 0.3484, 0, 0], ["Al", "8j", 0.2806, 0.5, 0]], "relaxed_in": "r²SCAN", "starting_structure": "a calculated one from the Materials Project", "slab": {"atoms": 78, "thickness_A": 13.2, "surface_cell": {"a": 6.69, "b": 13.37, "gamma": 98.3}}}, "values": {"mean_surface_energy_J_per_m2": 1.28, "work_function_eV": [4.32, 4.12], "mean_tensile_surface_stress_averaged_over_directions_N_per_m": 1.9, "outer_atoms_move_out_from_slab_middle_A": [{"Al": -0.08}, {"Al": -0.1}]}, "ground_state": {"method": "r²SCAN", "program": "dft", "energy_above_hull_meV_per_atom": 0, "magnetic_order": "none"}, "notes_on_the_results": {"notes": ["Another cut of this face gives 1.24 J/m², as the mean of its two sides."]}, "run_times": {"this_property": ["The learned potential PET-OMat, first guess at the structure, which DFT may not use (13 atoms): 10 s on 4 vCPUs (AMD EPYC).", "The learned potential PET-OMat, screening and relaxations of candidate slabs, 3 runs (at most 112 atoms): from 43 s (1 face) to 2.9 min (12 faces) on 16 vCPUs (Intel Xeon), summing to 4.6 min.", "r²SCAN relaxation in a fixed cell, 6 runs (cell with vacuum): from 31 s (26 atoms, 64 k-points, 4 steps) to 3.4 min (78 atoms, 20 k-points, 6 steps) on 16 vCPUs (AMD EPYC), summing to 9.6 min.", "r²SCAN single point, 12 runs: from 14 s (13 atoms, 11×11×11 k-mesh) to 4.4 min (78 atoms, 45 k-points, cell with vacuum) on 16 vCPUs (AMD EPYC), summing to 17 min.", "Together these used 8.3 vCPU-hours.", "These runs were for 6 cuts of its faces together."]}}